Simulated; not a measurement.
{"conductor": "RhAl (CsCl type)", "boundary": "Σ29 (520)[001] symmetric tilt boundary", "disorientation_deg": 43.6, "series": ["The resistance of grain boundaries in RhAl (CsCl type): symmetric tilt about [001]", "The resistance of the Σ29 (520)[001] symmetric tilt boundary in cubic conductors"], "method": "Landauer transmission at zero bias between two semi-infinite perfect crystals, from plane-wave PAW DFT in our DFT code, in r²SCAN, PBEsol and LAK (the meta-GGA of Lebeda, Aschebrock and Kümmel), all on one structure. The junction's potential comes from a slab of 178 atoms, with about 15 Å or more of each crystal, k-points that span 38 Å or more, a Gaussian smearing of 0.1 eV and no search for lower electronic states. The program then solved that slab again with Fermi–Dirac occupations at 300 K, on k-points that it chose for an error of 1% in the resistance (162 inequivalent ones in r²SCAN, where the table of runs counts the first run's). Each crystal's potential comes from a bulk run of its own. The plane waves fade out smoothly around 450 eV in r²SCAN, 360 eV in PBEsol and 570 eV in LAK. The conductance per area, G, is averaged over the electrons' energies at 300 K, with the atoms at rest, and is summed over 468 inequivalent k-points in r²SCAN, which the program refined. With G₁ and G₂ the perfect crystals' ballistic conductances, the specific resistance is 1/G − (1/G₁ + 1/G₂)/2, a formula that takes the arriving electrons' directions to be randomised. 1 fΩ m² is 10⁻¹⁵ Ω m².", "structure_found_by": "The clean boundary is flat, ordered and at 0 K. 371 trials on interatomic potentials, ranked by the learned potential PET-MAD, proposed its forms, at the crystal's own composition. r²SCAN relaxed the best in a periodic bicrystal, whose boundaries are about 14 Å apart, and this is the lowest that ended soundly, or the simplest that ties with it. It was then set between two perfect crystals at r²SCAN's lattice, which were held at the offset of that bicrystal's grains, and r²SCAN relaxed the 20 Å between them again, in a slab with about 7 Å or more of each.", "tests": "On 15 ordered grain boundaries in 11 conductors, 25 Å of each crystal in the slab changed the resistance by at most 0.5%. Relaxing a region about 10 Å thicker around each of those boundaries changed its resistance by at most 2%. As a second code, SIESTA with TBtrans repeated 200 of our smaller ordered boundaries in PBEsol, on the same structures and by the same formula. Of those, 95 had a guest, and 183 were drawn at random. It gave no result on 2 more. Our DFT code's whole resistance differed from SIESTA's by a median 1.3%, and by at most 20%.", "lab_check": "We found no usable measurement of the resistance of a boundary or fault in such a compound. On elemental metals' clean boundaries this method missed its lab check, as in earlier studies, since real polycrystals resisted up to several times as much.", "doubts": ["Some of these results are doubtful; see the notes after them."], "results": {"r²SCAN": {"specific_resistance_fOhm_m2": 4.21, "conductance_per_fOhm_m2": 0.1551, "perfect_crystal's_ballistic_conductance_per_fOhm_m2": 0.446, "percent_of_channels_reflected": 65.2, "program's_estimate_of_the_k_sum's_error_in_the_conductance_percent": 0.7}, "PBEsol": {"specific_resistance_fOhm_m2": 3.92, "conductance_per_fOhm_m2": 0.1636, "perfect_crystal's_ballistic_conductance_per_fOhm_m2": 0.456, "percent_of_channels_reflected": 64.1, "program's_estimate_of_the_k_sum's_error_in_the_conductance_percent": 0.8}, "LAK": {"specific_resistance_fOhm_m2": 4.76, "conductance_per_fOhm_m2": 0.1411, "perfect_crystal's_ballistic_conductance_per_fOhm_m2": 0.431, "percent_of_channels_reflected": 67.2, "program's_estimate_of_the_k_sum's_error_in_the_conductance_percent": 0.8}}, "range_across_methods_as_percent_of_their_mean": 19.7, "resistivity_that_one_such_boundary_across_a_line_every_10_nm_would_add_uOhm_cm": {"r²SCAN": 42.1, "PBEsol": 39.2, "LAK": 47.6}, "copper_calculated_likewise": {"boundary": "Σ5 (210)[001] symmetric tilt boundary", "specific_resistance_fOhm_m2": {"r²SCAN": 0.142, "PBEsol": 0.14, "LAK": 0.146}, "this_boundary's_over_that": {"r²SCAN": 30, "PBEsol": 28, "LAK": 33}}, "the_boundary": {"about": "In r²SCAN, for the clean boundary in the periodic bicrystal. A bond joins unlike atoms within 3.22 Å. An atom is disturbed if its neighbours lie, as a root mean square, over a tenth of the shortest bond from their places in either grain.", "lattice_constants_A": [2.979, 2.979, 2.979], "energy_J_m2": 1.643, "excess_volume_A3_per_A2": 0.51, "repeat's_area_A2": 47.8, "the_boundary's_plane_is": "no mirror or glide plane", "disturbed_atoms_per_nm2": 39.8, "net_bonds_missing_per_nm2": 16.7, "shortest_distances_A": {"bicrystal": {"Al–Al": 2.59, "Al–Rh": 2.44, "Rh–Rh": 2.56}, "bulk": {"Al–Al": 2.98, "Al–Rh": 2.58, "Rh–Rh": 2.98}}}, "its_electrons": {"method": "r²SCAN", "percent_reflected_at_0.15_eV_below_the_Fermi_level_at_it_and_0.15_eV_above": [70, 65, 59], "least_and_most_Bader_charge_e": {"between_the_crystals": {"Rh": [-2.43, -1.61], "Al": [1.75, 2.16]}, "in_the_lower_crystal": {"Al": 2.15, "Rh": -2.14}}}, "structure": {"repeat_in_the_plane_A": [[2.9785, 0.0, 0.0], [0.0, 16.0399, 0.0]], "lower_crystal": {"fills_the_heights_below_A": 3.817, "vectors_A": [[2.9785, 0.0, 0.0], [0.0, 16.0399, 0.0], [0.0, 6.6372, 0.5531]], "atoms_A": [["Rh", 0.0, 7.312, 5.061], ["Al", 1.489, 6.483, 6.997]]}, "atoms_between_A": [["Rh", 0.0, 10.077, 3.959], ["Al", 1.489, 5.388, 4.235], ["Rh", 0.0, 0.682, 4.502], ["Al", 1.489, 12.006, 4.791], ["Rh", 0.0, 7.325, 5.075], ["Al", 1.489, 2.626, 5.339], ["Rh", 0.0, 13.948, 5.596], ["Al", 1.489, 9.258, 5.913], ["Rh", 0.0, 4.571, 6.172], ["Al", 1.489, 15.9, 6.427], ["Rh", 0.0, 11.177, 6.72], ["Al", 1.489, 6.512, 7.027], ["Rh", 0.0, 1.799, 7.254], ["Al", 1.489, 13.117, 7.537], ["Rh", 0.0, 8.444, 7.857], ["Al", 1.489, 3.754, 8.1], ["Rh", 0.0, 15.073, 8.326], ["Al", 1.489, 10.361, 8.75], ["Rh", 0.0, 5.701, 8.963], ["Al", 1.489, 0.956, 9.214], ["Rh", 0.0, 12.308, 9.425], ["Al", 1.489, 7.677, 9.824], ["Rh", 0.0, 2.919, 9.983], ["Al", 1.489, 14.267, 10.272], ["Rh", 0.0, 9.572, 10.689], ["Al", 1.489, 4.849, 10.885], ["Rh", 0.0, 0.168, 11.156], ["Al", 1.489, 11.556, 11.467], ["Rh", 0.0, 6.882, 11.737], ["Al", 1.489, 2.04, 11.898], ["Rh", 0.0, 13.518, 12.054], ["Rh", 0.0, 3.888, 12.818], ["Al", 1.489, 8.794, 13.133], ["Al", 1.489, 15.447, 13.309], ["Rh", 0.0, 10.852, 13.365], ["Al", 1.489, 5.856, 13.391], ["Rh", 0.0, 13.737, 14.603], ["Al", 1.489, 2.556, 14.634], ["Rh", 0.0, 7.163, 14.894], ["Al", 1.489, 11.772, 15.208], ["Rh", 0.0, 0.534, 15.385], ["Al", 1.489, 5.204, 15.897], ["Rh", 0.0, 9.872, 16.087], ["Al", 1.489, 14.628, 16.342], ["Rh", 0.0, 3.26, 16.638], ["Al", 1.489, 7.981, 16.836], ["Rh", 0.0, 12.644, 17.237], ["Al", 1.489, 1.279, 17.365], ["Rh", 0.0, 6.022, 17.751], ["Al", 1.489, 10.684, 17.945], ["Rh", 0.0, 15.408, 18.303], ["Al", 1.489, 4.041, 18.567], ["Rh", 0.0, 8.746, 18.848], ["Al", 1.489, 13.449, 19.109], ["Rh", 0.0, 2.099, 19.4], ["Al", 1.489, 6.83, 19.674], ["Rh", 0.0, 11.5, 19.953], ["Al", 1.489, 0.174, 20.219], ["Rh", 0.0, 4.878, 20.496], ["Al", 1.489, 9.574, 20.762], ["Rh", 0.0, 14.268, 21.063], ["Al", 1.489, 2.927, 21.317], ["Rh", 0.0, 7.634, 21.616], ["Al", 1.489, 12.328, 21.873], ["Rh", 0.0, 0.989, 22.167], ["Al", 1.489, 5.692, 22.434], ["Rh", 0.0, 10.393, 22.713], ["Al", 1.489, 15.093, 22.993], ["Rh", 0.0, 3.757, 23.254], ["Al", 1.489, 8.457, 23.546]], "upper_crystal": {"fills_the_heights_above_A": 23.682, "vectors_A": [[-2.9785, 0.0, 0.0], [0.0, -16.0399, 0.0], [0.0, -6.6372, 0.5531]], "atoms_A": [["Rh", 2.979, 8.727, 18.842], ["Al", 1.489, 9.557, 20.778]]}}, "notes_on_the_results": {"doubts": ["In the transmission's longer slab r²SCAN leaves a force of 0.14 eV/Å on a relaxed atom."]}, "run_times": ["r²SCAN relaxation between two leads, in our DFT code (120 atoms): 14 s on one H200.", "r²SCAN transmission in our DFT code (178 atoms): 407 s on one H200.", "PBEsol transmission in our DFT code (178 atoms): 279 s on one H200.", "LAK transmission in our DFT code (178 atoms): 545 s on one H200."]}